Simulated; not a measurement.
{"formula": "NaNbS6", "space_group": "Cc", "property": "refractive index and optical absorption", "method": {"name": "r²SCAN by independent particles, moved to HSE06's gap, without excitons, local fields, phonons or spin–orbit coupling", "program": "dft", "known_error": "In our tests on 54 crystals with direct gaps over 1.2 eV, it missed the refractive index measured below the gap by 3% on average, while Abbe numbers were about a quarter too high, and absorption near the edge was often only half the measured."}, "notes": ["The onsets share the error of HSE06's gap. In our tests on 150 semiconductors to which it gave 1 to 4 eV, HSE06 missed the measured gap by 0.3 eV on average, and was up to about 1 eV too narrow in ionic ones.", "Coordinates of k are in the reciprocal axes of the conventional cell.", "The remaining notes are on the crystal's structure and ground state.", "The gap in r²SCAN is typically 20 to 30% too narrow, by our tests."], "structure": {"cell": {"a": 7.547, "b": 12.801, "c": 7.237, "beta": 97.36}, "sites": [["Na", "4a", 0, 0.1685, 0], ["Nb", "4a", 0.0086, 0.4862, 0.2526], ["S", "4a", 0.1035, 0.3618, 0.517], ["S", "4a", 0.1598, 0.3907, 0.0101], ["S", "4a", 0.2576, 0.0268, 0.4687], ["S", "4a", 0.3117, 0.1402, 0.2825], ["S", "4a", 0.3347, 0.4707, 0.1999], ["S", "4a", 0.401, 0.1943, 0.826]], "relaxed_in": "r²SCAN", "starting_structure": "a calculated one from the Materials Cloud three-dimensional crystals database, as copied in the data set Massive Atomic Diversity"}, "values": {"refractive_index_at_long_wavelengths": 2.58, "electronic_permittivity": 6.65, "refractive_index_at_589_nm": 2.81, "refractive_index_at_589_nm_by_polarisation": {"at 7° from a": 2.74, "along b": 2.78, "nearly perpendicular to the ab plane": 2.92}, "birefringence_at_long_wavelengths": 0.162, "birefringence_at_589_nm": 0.181, "abbe_number": null, "onset_of_direct_absorption_at_1_per_μm_eV": 2.59, "onset_above_band_gap_eV": 0.09, "onset_of_direct_absorption_at_10_per_μm_eV": 2.83, "direct_absorption_at_589_nm_per_μm": 0, "efficiency_of_an_ideal_solar_cell_0.5_μm_thick_by_direct_absorption_percent": 10.3}, "ground_state": {"method": "r²SCAN", "program": "dft", "energy_above_hull_meV_per_atom": 0, "magnetic_order": "none"}, "notes_on_the_results": {"notes": ["Every transition is moved up by 0.65 eV, which makes the least direct gap 2.58 eV, as in HSE06. The band gap in HSE06 is 2.50 eV, and without phonons nothing is absorbed between the two.", "The transition across r²SCAN's least direct gap, at a point near k = (0.44, 0.05, 0.08), is weak: its Kane energy 2|p|²/m is 0.04 eV, as a mean over polarisations. The first transition at that point whose mean Kane energy is 1 eV or more lies 2.17 eV higher.", "The polarisations' onsets lie close together: their spread, from where one reaches 1 per μm to where all do, is 0.04 eV.", "Up to 10 eV, the mean ε₂, smoothed, has a peak of 8.7 at 4.7 eV.", "The mean index rises by 0.3195 from 656 to 486 nm, for an Abbe number of 5.7, which doesn't count, since the crystal absorbs at or near those wavelengths.", "Sunlight (AM1.5G) offers 6.2 mA/cm² above the band gap of 2.50 eV, of which a film 500 nm thick on a mirror, with no reflection at its front, absorbs 5.1 by direct transitions. With only the radiative loss of a perfect absorber with that gap, a film's efficiency would be 10.3%."]}, "run_times": {"this_property": ["HSE06 single point with band energies (16 atoms, 30 k-points, bands at 8 k-points): 47 s on 16 vCPUs (AMD EPYC).", "r²SCAN single point with independent-particle optics, 2 runs (16 atoms, 60 k-points): 38 s (1 k-point for the optics, 37 empty bands) and 17 min (76 empty bands) on 4 vCPUs (AMD EPYC).", "Together these used 83 vCPU-minutes."]}}